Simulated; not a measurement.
{"formula": "CdIn2Po4", "space_group": "I-4", "property": "spin–orbit splittings at the band edges", "method": {"name": "r²SCAN with spin–orbit coupling", "program": "dft", "known_error": "In our tests on 11 semiconductors with no atom heavier than tellurium, r²SCAN's split-off energies were typically 5% under the measured ones (in Carrier and Wei, arXiv:cond-mat/0403409), while its gaps are usually too narrow, and its spin splittings have had only one test against measurement (Sakano et al., arXiv:1205.3005)."}, "notes": ["The bands, and so the gap, were made self-consistent with spin–orbit coupling, with no atom moved.", "The remaining notes are on the crystal's structure and ground state.", "Nearly all the compounds of Po from which the hull is built are copies of like elements' compounds, so a missing competing phase is likelier than usual.", "Without spin–orbit coupling, the gap in r²SCAN+rVV10 of a compound of Pb, Bi or Po can be far wider than the real one, as it is in PbTe and Bi₂Te₃.", "With spin–orbit coupling a gap in r²SCAN+rVV10 is usually too narrow, so it needn't be nearer the real one than the gap without."], "structure": {"cell": {"a": 6.429, "c": 12.808}, "sites": [["Cd", "2a", 0, 0, 0], ["In", "2b", 0, 0, 0.5], ["In", "2c", 0, 0.5, 0.25], ["Po", "8g", 0.2181, 0.279, 0.6399]], "relaxed_in": "r²SCAN+rVV10", "starting_structure": "a guess, made by putting other elements into another crystal's structure, with its cell estimated from like compounds, by learned potentials and a fit to DFT's volumes"}, "values": {"r²SCAN_gap_without_the_coupling_eV": 0.38, "r²SCAN_gap_with_the_coupling_eV": 0.0}, "ground_state": {"method": "r²SCAN+rVV10", "program": "dft", "energy_above_hull_meV_per_atom": 0, "magnetic_order": "none"}, "notes_on_the_results": {"notes": ["With the coupling any gap is under 0.05 eV in this functional, so there are no band edges to tell of."]}, "run_times": {"this_property": ["r²SCAN single point, 2 runs (7 atoms): 12 s (32 k-points) and 31 s (128 k-points) on 4 vCPUs (Intel Xeon).", "r²SCAN single point with band energies, 3 runs (7 atoms, 5×5×5 k-mesh): from 30 s (bands at 3 k-points) to 63 s (bands at 80 k-points) on 4 vCPUs (Intel Xeon), summing to 2.1 min.", "r²SCAN+SOC single point with band energies (7 atoms, 75 k-points, with a search for the band edges over many further k-points): 9.7 min on 16 vCPUs (Intel Xeon).", "Together these used 2.8 vCPU-hours."]}}